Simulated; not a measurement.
{"series": "Ions by the loss of S from MoSClₙ, in the gas", "what_changes": "the number of Cl ligands, n", "about": "These values are gathered from the members' own records, and the series may have further members that aren't given here. A pair of members is compared in the methods that have both. The methods disagree on it if two put it in opposite orders, each by more than any stated margin, and it's otherwise too close to tell if one is within that margin. Signs are counted likewise. A percentage is null where the mean size is within the margin. Agreement between methods doesn't show that they're right.", "quantities": [{"quantity": "the threshold at 0 K of dissociative attachment, with the electron on what is lost, in eV", "methods_and_checks": ["A threshold is the least energy that an electron has to bring for the parts at rest, with no barrier or resonance calculated, and a negative one means that the step gives out energy. Single points in PySCF, in a triple-zeta basis with diffuse functions (quadruple zeta for CCSD(T)), on ωB97X-D3(BJ) structures, with a shared spin–orbit shift and, unless the value is vertical, zero-point energy. A member may never have been made. Each ion has the lowest form that any start reached. Other isomers weren't searched for, and may lie lower. Thresholds of attachment aren't checked against measurements."], "members": [{"member": "e⁻ + MoS → Mo + S⁻", "ωB97M-V": 1.52, "PBE0-D3(BJ)": 1.61, "r²SCAN-D4": 1.7, "B2GP-PLYP-D3(BJ)": 1.76, "CCSD(T)": 1.7}, {"member": "e⁻ + MoSCl → MoCl + S⁻", "note": "ωB97M-V is 0.36 eV from CCSD(T) for this value, so the main value is unsure.", "ωB97M-V": 2.12, "PBE0-D3(BJ)": 2.24, "r²SCAN-D4": 2.39, "B2GP-PLYP-D3(BJ)": 2.49, "CCSD(T)": 2.47}, {"member": "e⁻ + MoSCl2 → MoCl2 + S⁻", "note": "ωB97M-V is 0.37 eV from CCSD(T) for this value, so the main value is unsure. CCSD(T) is unsure, since its triples move it by 0.65 eV for this value. Its own record has more doubts.", "ωB97M-V": 2.28, "PBE0-D3(BJ)": 2.45, "r²SCAN-D4": 2.65, "B2GP-PLYP-D3(BJ)": 2.76, "CCSD(T)": 2.65}, {"member": "e⁻ + MoSCl3 → MoCl3 + S⁻", "note": "ωB97M-V is 0.45 eV from CCSD(T) for this value, so the main value is unsure. CCSD(T) is unsure, since its triples move it by 0.76 eV for this value.", "ωB97M-V": 1.63, "PBE0-D3(BJ)": 1.89, "r²SCAN-D4": 2.2, "B2GP-PLYP-D3(BJ)": 2.42, "CCSD(T)": 2.08}, {"member": "e⁻ + MoSCl4 → MoCl4 + S⁻", "note": "ωB97M-V is 0.60 eV from CCSD(T) for this value, so the main value is unsure. CCSD(T) is unsure, since its triples move it by 0.89 eV for this value.", "ωB97M-V": 0.3, "PBE0-D3(BJ)": 0.63, "r²SCAN-D4": 0.95, "B2GP-PLYP-D3(BJ)": 1.39, "CCSD(T)": 0.91}], "agreement": {"margin": 0.05, "all methods": {"on_each_member's_sign": {"agree": 5, "disagree": 0}, "on_each_pair's_order": {"agree": 10, "disagree": 0}}, "PBE0-D3(BJ) against ωB97M-V": {"on_each_member's_sign": {"agree": 5, "disagree": 0}, "on_each_pair's_order": {"agree": 10, "disagree": 0}, "mean_difference": 0.194, "mean_absolute_difference_as_percent_of_the_mean_size": 12.4, "mean_absolute_difference_in_changes_between_members_as_percent_of_their_mean_size": 13.6}, "r²SCAN-D4 against ωB97M-V": {"on_each_member's_sign": {"agree": 5, "disagree": 0}, "on_each_pair's_order": {"agree": 10, "disagree": 0}, "mean_difference": 0.408, "mean_absolute_difference_as_percent_of_the_mean_size": 26.0, "mean_absolute_difference_in_changes_between_members_as_percent_of_their_mean_size": 27.2}, "B2GP-PLYP-D3(BJ) against ωB97M-V": {"on_each_member's_sign": {"agree": 5, "disagree": 0}, "on_each_pair's_order": {"agree": 10, "disagree": 0}, "mean_difference": 0.594, "mean_absolute_difference_as_percent_of_the_mean_size": 37.8, "mean_absolute_difference_in_changes_between_members_as_percent_of_their_mean_size": 46.5}, "CCSD(T) against ωB97M-V": {"on_each_member's_sign": {"agree": 5, "disagree": 0}, "on_each_pair's_order": {"agree": 10, "disagree": 0}, "mean_difference": 0.392, "mean_absolute_difference_as_percent_of_the_mean_size": 25.0, "mean_absolute_difference_in_changes_between_members_as_percent_of_their_mean_size": 21.1}}}, {"quantity": "the threshold at 0 K of dissociative ionisation, in eV", "methods_and_checks": ["A threshold is the least energy that an electron has to bring for the parts at rest, with no barrier or resonance calculated, and a negative one means that the step gives out energy. Single points in PySCF, in a triple-zeta basis with diffuse functions (quadruple zeta for CCSD(T)), on ωB97X-D3(BJ) structures, with a shared spin–orbit shift and, unless the value is vertical, zero-point energy. A member may never have been made. Each ion has the lowest form that any start reached. Other isomers weren't searched for, and may lie lower. The check that follows covers only the members that are marked as within it. On 16 measured thresholds of dissociative ionisation (of halomethanes, three hydrides and three carbonyls), ωB97M-V is off by a mean of 0.25 eV (2.1%), which passes the limit of 3% that was set beforehand, as do its trends."], "members": [{"member": "e⁻ + MoS → Mo⁺ + S + 2 e⁻", "note": "CCSD(T) is unsure, since its triples move it by 0.64 eV for this value.", "ωB97M-V": 10.56, "PBE0-D3(BJ)": 10.87, "r²SCAN-D4": 11.3, "B2GP-PLYP-D3(BJ)": 10.74, "CCSD(T)": 10.81}, {"member": "e⁻ + MoSCl → MoCl⁺ + S + 2 e⁻", "note": "ωB97M-V is 0.40 eV from CCSD(T) for this value, so the main value is unsure. CCSD(T) is unsure, since its triples move it by 0.64 eV for this value.", "ωB97M-V": 12.24, "PBE0-D3(BJ)": 12.45, "r²SCAN-D4": 12.83, "B2GP-PLYP-D3(BJ)": 12.53, "CCSD(T)": 12.64}, {"member": "e⁻ + MoSCl2 → MoCl2⁺ + S + 2 e⁻", "note": "In the reference determinant of B2GP-PLYP-D3(BJ), MoSCl2 is a mixture of spins (⟨S²⟩ is 2.22, against 2.00 for a pure triplet), which makes B2GP-PLYP-D3(BJ) less sure.", "ωB97M-V": 13.1, "PBE0-D3(BJ)": 13.15, "r²SCAN-D4": 13.31, "B2GP-PLYP-D3(BJ)": 13.32, "CCSD(T)": 13.3}, {"member": "e⁻ + MoSCl3 → MoCl3⁺ + S + 2 e⁻", "ωB97M-V": 12.87, "PBE0-D3(BJ)": 12.93, "r²SCAN-D4": 13.1, "B2GP-PLYP-D3(BJ)": 13.28, "CCSD(T)": 13.09}, {"member": "e⁻ + MoSCl4 → MoCl4⁺ + S + 2 e⁻", "ωB97M-V": 11.4, "PBE0-D3(BJ)": 11.51, "r²SCAN-D4": 11.7, "B2GP-PLYP-D3(BJ)": 12.0, "CCSD(T)": 11.73}], "agreement": {"margin": 0.05, "all methods": {"on_each_member's_sign": {"agree": 5, "disagree": 0}, "on_each_pair's_order": {"agree": 9, "disagree": 0, "too_close_to_tell": 1}}, "PBE0-D3(BJ) against ωB97M-V": {"on_each_member's_sign": {"agree": 5, "disagree": 0}, "on_each_pair's_order": {"agree": 10, "disagree": 0}, "mean_difference": 0.148, "mean_absolute_difference_as_percent_of_the_mean_size": 1.2, "mean_absolute_difference_in_changes_between_members_as_percent_of_their_mean_size": 10.2}, "r²SCAN-D4 against ωB97M-V": {"on_each_member's_sign": {"agree": 5, "disagree": 0}, "on_each_pair's_order": {"agree": 10, "disagree": 0}, "mean_difference": 0.414, "mean_absolute_difference_as_percent_of_the_mean_size": 3.4, "mean_absolute_difference_in_changes_between_members_as_percent_of_their_mean_size": 21.7}, "B2GP-PLYP-D3(BJ) against ωB97M-V": {"on_each_member's_sign": {"agree": 5, "disagree": 0}, "on_each_pair's_order": {"agree": 9, "disagree": 0, "too_close_to_tell": 1}, "mean_difference": 0.34, "mean_absolute_difference_as_percent_of_the_mean_size": 2.8, "mean_absolute_difference_in_changes_between_members_as_percent_of_their_mean_size": 15.7}, "CCSD(T) against ωB97M-V": {"on_each_member's_sign": {"agree": 5, "disagree": 0}, "on_each_pair's_order": {"agree": 10, "disagree": 0}, "mean_difference": 0.28, "mean_absolute_difference_as_percent_of_the_mean_size": 2.3, "mean_absolute_difference_in_changes_between_members_as_percent_of_their_mean_size": 7.8}}}, {"quantity": "the threshold at 0 K of dissociative attachment, with the electron on what remains, in eV", "methods_and_checks": ["A threshold is the least energy that an electron has to bring for the parts at rest, with no barrier or resonance calculated, and a negative one means that the step gives out energy. Single points in PySCF, in a triple-zeta basis with diffuse functions (quadruple zeta for CCSD(T)), on ωB97X-D3(BJ) structures, with a shared spin–orbit shift and, unless the value is vertical, zero-point energy. A member may never have been made. Each ion has the lowest form that any start reached. Other isomers weren't searched for, and may lie lower. Thresholds of attachment aren't checked against measurements."], "members": [{"member": "e⁻ + MoS → Mo⁻ + S", "ωB97M-V": 3.03, "PBE0-D3(BJ)": 3.33, "r²SCAN-D4": 3.5, "B2GP-PLYP-D3(BJ)": 3.2, "CCSD(T)": 3.03}, {"member": "e⁻ + MoSCl → MoCl⁻ + S", "note": "CCSD(T) is unsure, since its triples move it by 0.63 eV for this value. The quintet of MoCl⁻ lies too close to its septet to be sure of its spin.", "ωB97M-V": 3.13, "PBE0-D3(BJ)": 3.17, "r²SCAN-D4": 3.35, "B2GP-PLYP-D3(BJ)": 3.42, "CCSD(T)": 3.27}, {"member": "e⁻ + MoSCl2 → MoCl2⁻ + S", "note": "CCSD(T) is unsure, since its triples move it by 0.81 eV for this value. In the reference determinant of B2GP-PLYP-D3(BJ), MoSCl2 is a mixture of spins (⟨S²⟩ is 2.22, against 2.00 for a pure triplet), which makes B2GP-PLYP-D3(BJ) less sure.", "ωB97M-V": 2.06, "PBE0-D3(BJ)": 2.14, "r²SCAN-D4": 2.45, "B2GP-PLYP-D3(BJ)": 2.4, "CCSD(T)": 2.23}, {"member": "e⁻ + MoSCl3 → MoCl3⁻ + S", "note": "ωB97M-V is 0.39 eV from CCSD(T) for this value, so the main value is unsure. CCSD(T) is unsure, since its triples move it by 1.06 eV for this value.", "ωB97M-V": 1.24, "PBE0-D3(BJ)": 1.56, "r²SCAN-D4": 2.02, "B2GP-PLYP-D3(BJ)": 2.02, "CCSD(T)": 1.62}, {"member": "e⁻ + MoSCl4 → MoCl4⁻ + S", "note": "ωB97M-V is 0.59 eV from CCSD(T) for this value, so the main value is unsure. CCSD(T) is unsure, since its triples move it by 1.25 eV for this value.", "ωB97M-V": -0.49, "PBE0-D3(BJ)": 0.01, "r²SCAN-D4": 0.58, "B2GP-PLYP-D3(BJ)": 0.73, "CCSD(T)": 0.1}], "agreement": {"margin": 0.05, "all methods": {"on_each_member's_sign": {"agree": 4, "disagree": 1}, "on_each_pair's_order": {"agree": 9, "disagree": 1}}, "PBE0-D3(BJ) against ωB97M-V": {"on_each_member's_sign": {"agree": 4, "disagree": 0, "too_close_to_tell": 1}, "on_each_pair's_order": {"agree": 9, "disagree": 1}, "mean_difference": 0.248, "mean_absolute_difference_as_percent_of_the_mean_size": 12.5, "mean_absolute_difference_in_changes_between_members_as_percent_of_their_mean_size": 12.8}, "r²SCAN-D4 against ωB97M-V": {"on_each_member's_sign": {"agree": 4, "disagree": 1}, "on_each_pair's_order": {"agree": 9, "disagree": 1}, "mean_difference": 0.586, "mean_absolute_difference_as_percent_of_the_mean_size": 29.4, "mean_absolute_difference_in_changes_between_members_as_percent_of_their_mean_size": 23.1}, "B2GP-PLYP-D3(BJ) against ωB97M-V": {"on_each_member's_sign": {"agree": 4, "disagree": 1}, "on_each_pair's_order": {"agree": 10, "disagree": 0}, "mean_difference": 0.56, "mean_absolute_difference_as_percent_of_the_mean_size": 28.1, "mean_absolute_difference_in_changes_between_members_as_percent_of_their_mean_size": 28.7}, "CCSD(T) against ωB97M-V": {"on_each_member's_sign": {"agree": 4, "disagree": 1}, "on_each_pair's_order": {"agree": 10, "disagree": 0}, "mean_difference": 0.256, "mean_absolute_difference_as_percent_of_the_mean_size": 12.9, "mean_absolute_difference_in_changes_between_members_as_percent_of_their_mean_size": 15.7}}}]}